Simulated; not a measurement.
{"formula": "BaPt2P3", "space_group": "P2_1/c", "property": "point defect", "of": {"defect": "P vacancy", "site": ["P", "4e", 0.0693, 0.1207, 0.5699]}, "method": {"name": "DD-RSH-CAM supercell at one k-point, with the atoms held where r²SCAN left them after a search in PBEsol, and corrected for its size", "program": "VASP 6.6.1, with our DFT code for the band gap and the permittivities, and pydefect 0.10.1 for the correction"}, "notes": ["VASP then ran DD-RSH-CAM on three of the defect's structures and on the perfect cell, with the atoms held. Those are the states that were stable in r²SCAN or might become so, and the hybrid hasn't tested any other charge. The valence-band top is the perfect cell's highest level, moved by r²SCAN's step from its k-point to the true top, and the gap of 0.5 eV is DD-RSH-CAM's by our DFT code. These values leave out spin–orbit coupling, which hardly changes the ground state's gap. DD-RSH-CAM's share of exact exchange falls from 100% at short range to 6% at long range, which is the inverse of the crystal's electronic permittivity, and is half way between at 0.4 Å. Where a band edge is made of d levels whose shell isn't full, DD-RSH-CAM's gap can be far too wide: by 1 to 3 eV in the monoxides from MnO to NiO (Liu et al., 2020, J. Phys.: Condens. Matter 32, 015502). In our tests it is 0.7 eV too wide in TiO₂, whose shell is empty, and in LiCoO₂, whose cobalt has no moment, it is 6.5 eV where HSE06 gives 4.2."], "caution": "Some of these results are doubtful; see the notes after them.", "structure": {"cell": {"a": 8.365, "b": 5.802, "c": 11.7, "beta": 106.78}, "sites": [["Ba", "4e", 0.2403, 0.0861, 0.3521], ["Pt", "2a", 0, 0, 0], ["Pt", "2b", 0.5, 0, 0], ["Pt", "4e", 0.3384, 0.5161, 0.1613], ["P", "4e", 0.0693, 0.1207, 0.5699], ["P", "4e", 0.2757, 0.6158, 0.5829], ["P", "4e", 0.4551, 0.1522, 0.1746]], "relaxed_in": "r²SCAN", "starting_structure": "a calculated one from the Materials Project"}, "values": {"host_band_gap_eV": 0.49, "stable_charges": null, "transition_levels": [{"charges": "+3/+1", "above_valence_band_eV": null, "below_conduction_band_eV": null}]}, "ground_state": {"method": "r²SCAN", "program": "our DFT code", "energy_above_hull_meV_per_atom": 0, "magnetic_order": "none"}, "notes_on_the_results": {"notes": ["Charges from +3 to −1 were calculated, in a supercell of 48 atoms whose images lie 10.2 Å apart. There, at one mean-value k-point, away from Γ, VASP relaxed 18 defect structures with PBEsol, and then, with r²SCAN, the best at each charge that the defect held. A relaxation stops, often at its first step in the second functional, once it is predicted to gain under 4 meV more in the first or 8 meV in the second, and that gain is counted. One that runs out of steps may have up to 50 meV left. The size correction (after Kumagai and Oba) uses a static permittivity of 20 to 36 by axis. Of three sites it is on the one that is lowest at a charge of +1, by 0.28 and 0.39 eV in PBEsol. Its other charges were started only there, and on another site its levels may differ.", "A charge of −1 isn't counted, since its last carriers are probably the band's own, which only so small a cell holds near the defect.", "As the Fermi level rises through the gap, the defect's charge seems to go from +3 to +1, then −1. (+3/+1) isn't settled: at a charge of +2, not every starting structure settled in the search for a distortion that traps its electron. Whatever that state's energy, the charges +3 and +1 cross 0.11 eV above the valence-band top and 0.38 eV below the conduction-band bottom. The charge of +1 may not be stable at all, since the state at a charge of +2 may lie lower. (+1/−1) isn't settled: at a charge of 0, its electron might trap itself in so polar a crystal, and no distortion that would trap it was calculated. Whatever that state's energy, the charges +1 and −1 cross 0.44 eV above the valence-band top and 0.05 eV below the conduction-band bottom, so the donor level is at least that deep. The charge of −1 may not be stable at all, since the state at a charge of 0 may lie lower.", "Counting from the valence-band top, the study from r²SCAN's energies, in HSE06's gap of 0.5 eV, has (+3/+1) unsettled at 0.21 eV; (+1/0) not settled.", "At a charge of +1, its nearest P (at first 2.21 Å away) moves about 0.2 Å inwards, and its 2 nearest Pt (at first 2.34 to 2.36 Å away) move about 0.05 Å outwards. At a charge of −1, its nearest P (at first 2.21 Å away) moves about 0.15 Å inwards, and its 2 nearest Pt (at first 2.34 to 2.36 Å away) move about 0.1 Å outwards. At a charge of +3, its nearest P (at first 2.21 Å away) moves about 0.15 Å inwards, and its 2 nearest Pt (at first 2.34 to 2.36 Å away) move about 0.05 Å outwards.", "Not every starting structure settled in the search for a distortion that traps an electron at a charge of +3, so a lower state at a charge of +2 may have been missed.", "The remaining notes are on the crystal's structure and ground state.", "In r²SCAN, a gap as narrow as this crystal's is often half the real one, or less."], "on_the_method": {"known_error": "This sort of defect wasn't checked systematically, but donors' levels deeper than 0.1 eV were 0.4 eV from measured ones on average, and anion vacancies' 0.2 eV."}}, "run_times": {"this_property": ["Our DFT code, r²SCAN DFPT permittivity and Born charges with their ground state (24 atoms, 80 k-points, further k-points of its own for the field's response): 6.3 min on 16 vCPUs (AMD EPYC).", "Our DFT code, RPA@r²SCAN dielectric matrix at one q-point with its ground state (24 atoms, 2 k-points, 2,268 empty bands, 100 eV screening cutoff): 1.8 min on 16 vCPUs (AMD EPYC).", "Our DFT code, DD-RSH-CAM single point (24 atoms, 36 k-points): 5.4 min on 32 vCPUs (AMD EPYC).", "Our DFT code, DD-RSH-CAM's screened stand-in single point with band energies, 5 runs (24 atoms, 36 k-points): from 8.2 min (bands at 6 k-points) to 12 min (bands at 15 k-points) on 32 vCPUs (AMD EPYC), summing to 53 min.", "Our DFT code, r²SCAN single point (24 atoms, 18 k-points): 16 s on 4 vCPUs (AMD EPYC).", "Our DFT code, HSE06 single point with band energies, 3 runs (24 atoms, 36 k-points): from 7.2 min (bands at 6 k-points) to 9.8 min (bands at 14 k-points) on 32 vCPUs (AMD EPYC), summing to 27 min.", "Our DFT code, r²SCAN single point with band energies (24 atoms, 36 k-points, bands at 4 k-points): 9 s on 16 vCPUs (AMD EPYC).", "Our DFT code, r²SCAN DFPT Γ-point phonons, permittivity and Born charges with their ground state (24 atoms, 80 k-points, further k-points of its own for the field's response): 12 min on 16 vCPUs (AMD EPYC).", "pydefect, finite-size charge corrections, 23 runs: 2 to 4 s each on 4 vCPUs, summing to 59 s.", "Its runs, timed or not, include those on the perfect crystal, and the semilocal search for the defect's structures."]}}